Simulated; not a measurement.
{"property": "capture of carriers at a defect's level", "host": "wurtzite ZnO", "formula": "ZnO", "space_group": "P6_3mc", "defect": "Li on a site of Zn next to S on a site of O", "symbol": "Li_Zn–S_O", "level": "(+2/+1)", "series": ["Capture at the levels of Li_Zn–S_O in wurtzite ZnO", "Capture at the (+2/+1) level of Li_Zn in wurtzite ZnO, alone and with a neighbouring defect", "Capture at the (+2/+1) level of S_O in wurtzite ZnO, alone and with a neighbouring defect"], "method": "Every value is calculated by DFT, and not measured, in our plane-wave PAW DFT code. Each is under its method's name: the screened hybrid HSE06; DD-r²SCAN, which is r²SCAN with a share of 1/ε∞ = 0.229 of unscreened exact exchange; the middle-range hybrid HISS; or plain r²SCAN, whose gap is too narrow. The cell has 140 sites, on r²SCAN's lattice, with one mean-value k-point and smooth cutoffs centred on 510 eV (HSE06 and HISS) and 540 eV (DD-r²SCAN and r²SCAN). Each charge's start came from a search of many sites, shapes and spins in r²SCAN and HSE06, on an earlier build. HSE06 relaxed those starts. To find two states that a downhill path joins, one charge's structure is then given the other charge and relaxed. Each method relaxed both states at those spins, and followed each along the line through the minima, with closed shells kept unpolarised. Lower electronic states were searched for at both minima's structures, and not at the other points. The points take a looser SCF tolerance than the default, which moved a test's energy by under 0.2 meV. Where the carrier leaves its orbital on the defect, the difference of the two curves is extended as a straight line. Levels have Kumagai and Oba's correction (Phys. Rev. B 89, 195205), and count from that method's own band edges. The ions beyond the cell are added, as a second vibration that a point charge displaces, to the relaxation energies, Huang–Rhys factors, light, barriers and cross-sections. Cross-sections follow Alkauskas, Yan and Van de Walle (Phys. Rev. B 90, 075202), on each method's anharmonic curves. All take HSE06's electron–phonon coupling with the bands within 26 meV of the edge, uncorrected for the cell's charge, and a point charge's Sommerfeld factor at HSE06's harmonic mean mass. That analysis is by our own code. There is no spin–orbit coupling, dispersion term, vibrational entropy or narrowing of the gap by vibrations.", "lab_check": {"result": "This kind missed most of the marks that were set before it was compared with measurements. Only its levels passed. The figures are HSE06's, mostly for Si, Ge and GaN, and no gate oxide or silicon nitride was checked.", "levels": "Passed in HSE06 and DD-r²SCAN, and missed in the other two. 55 of 57 were found, and missed by 0.13 eV on average (10% of the gap), and by up to 0.67. DD-r²SCAN's missed by 0.13, HISS's by 0.18 and r²SCAN's by 0.28. Differences within a host missed by 0.14 eV, which is 90% of their mean size, though those over 0.2 eV had the right sign in 93% of pairs. The only three in oxides (Ga₂O₃ and ZnO) were all about 0.4 eV too shallow (34 to 71% of their depth). HSE06's gaps of GaN and AlN are 8% too narrow, and the other hybrids' 5 to 16% too wide. Oxides' gaps may be further off.", "relaxation_energies": "Missed. 20 were too large by 0.17 eV on average (53% of the measured mean), as an offset and not a factor, and the other hybrids' were larger still. In GaN about 0.07 eV of that comes from how the measured ones are defined. Changes within a host were good to 28%, and those over 0.1 eV had the right sign in 96% of pairs. Ten phonon energies were 37% too low, largely as they leave out the ions beyond the cell.", "light": "Missed. All 16 energies were too low, by 0.45 eV on average (17%; DD-r²SCAN's missed by 12% and HISS's by 11%) and by up to 1.3 in ZnO, though changes over 0.2 eV within a host all had the right sign. Ten widths in GaN were within 11% on average, but their order was unreliable.", "cross_sections": "Missed badly. 30 of 44 got a value. The 16 that release under three times their relaxation energy were off by a median factor of 10, and by up to 10⁵. The other 14 were off by a median factor of about 6,000, and by up to 10¹⁰ or more, nearly all too low, as were all 7 at attractive centres.", "barriers": "Missed. The cross-sections' own had a value for only 11, which missed by 0.02 eV on average, or as much as their size. Of the 16 classical barriers on the curves, 8 were under 0.1 eV, and the rest were 0.12 to 2.3 eV. So a high barrier or a small cross-section here doesn't show that the real capture is slow."}, "known_error": "A random sample, of 69 levels of 25 defects, was repeated in HSE06 in a cell about twice as large, at one k-point. In gaps over 2 eV the levels moved by 0.3% of the gap on average, the relaxation energies by 1.5% of their mean and the barriers by 5% of theirs. In narrower gaps those were 1.3%, 7% and 27%, the last mostly in a few cases. Cross-sections typically moved under twofold, but at worst by over 10⁵ (in Ge). By the later, fuller set of those repeats, about one in nine distances between the minima, and one in seven Huang–Rhys factors, moved by 10% or more. Searching 26 crossings in all coordinates changed their barriers by about 20% of their mean, and lowered 5 by over 0.1 eV. In a small cell, VASP's HSE06 repeated 172 sums of the two relaxation energies to 0.3% of their mean in the wider gaps, and to 0.5% in the narrower. In one more it ended in another electronic state, and was 55% higher. A barrier that rests on an extended curve is rough. Searching 61 defects again, with three times the random moves, found a lower state at 7 of their 183 stable charges (4%).", "definitions": "Q is the mass-weighted distance along the straight line from the higher charge's minimum (x = 0) to the lower's (x = 1). A charge's relaxation energy is its energy at the other's structure above its own minimum. Its phonon energy is from the cell's curvature along Q about that minimum, and its Huang–Rhys factor counts the phonons in its relaxation. A barrier on the curves is the least classical energy at which the two states meet, with the carrier at its band's edge. Tunnelling or a crossing off the line can make a real activation energy far lower, and a repulsive centre's field adds to it. Marcus's is (released − λ)²/4λ, for the mean relaxation energy λ, where the two are within twofold. A capture is inverted if it releases more than the final charge's relaxation energy. Light's energies are vertical ones, between the level and that band's edge. They're given where they lie in the gap and both charges keep the carrier on the defect, and don't show that it glows. A width is at half height, for a Gaussian. It takes one vibration along the line for all those in the cell, and so is narrower than they would give wherever soft and stiff ones both take part. A cross-section is for direct capture by many phonons alone, into one final structure, and is the coefficient over √(3kT/m), with the density-of-states mass. It leaves out capture through excited or hydrogen-like states, other vibrations, Auger capture and light, so a real one can be far larger. The carrier is taken to be in its band, though many oxides trap holes by themselves. A host's atom between the sites, with an empty site beside it, has sometimes just swung aside by about 1 Å, with its bonds whole. A small v is a vacancy.", "notes_with_values_in_HSE06_unless_they_name_another_method": ["Some of these results are doubtful; see the notes after them."], "band_gap_eV": {"HSE06": 2.54, "DD-r²SCAN": 3.35, "HISS": 3.46, "r²SCAN": 1.26}, "level_above_valence_band_eV": {"HSE06": 0.06, "DD-r²SCAN": 0.51, "HISS": 0.54}, "distance_between_the_minima_u½Å": {"HSE06": 4.13, "DD-r²SCAN": 4.3, "HISS": 4.48}, "longest_move_of_an_atom_Å": {"HSE06": 0.25, "DD-r²SCAN": 0.27, "HISS": 0.28}, "part_of_each_relaxation_energy_from_ions_beyond_the_cell_eV": 0.21, "states": [{"charge": 2, "net_spin_μB": 1, "structure_in_HSE06": "One Li lies between the sites, with 4 O at 1.85 to 2.17 Å, 1 S at 2.45 Å and 2 Zn at 2.55 Å. One S lies 0.74 Å from a 4-fold site of O, with 1 O at 1.58 Å, 1 Zn at 2.32 Å and 1 Li at 2.45 Å. A 4-fold site of Zn is empty, 1.03 Å from the Li and 1.42 Å from the S. Those two atoms are 2.45 Å apart. Of the host's other atoms, these have drawn apart: Zn–O from 1.98 to 3.24 Å.", "relaxation_is_a_rough_one_from_an_extended_curve_in": "HSE06 and DD-r²SCAN", "relaxation_energy_eV": {"HSE06": 0.82, "DD-r²SCAN": 0.96, "HISS": 1.08}, "phonon_energy_meV": {"HSE06": 19, "DD-r²SCAN": 19, "HISS": 20}, "Huang_Rhys_factor": {"HSE06": 36.0, "DD-r²SCAN": 42.0, "HISS": 48.0}}, {"charge": 1, "net_spin_μB": 0, "structure_in_HSE06": "One Li lies 0.84 Å from a 4-fold site of Zn, with 4 O at 1.85 to 2.38 Å, 1 S at 2.46 Å and 2 Zn at 2.65 Å. One S lies 0.55 Å from a 4-fold site of O, with 1 O at 1.70 Å, 3 Zn at 2.27 to 2.42 Å and 1 Li at 2.46 Å. Those two atoms are 2.46 Å apart. Of the host's other atoms, these have drawn apart: Zn–O from 1.98 to 3.33 Å.", "relaxation_energy_eV": {"HSE06": 1.15, "DD-r²SCAN": 1.23, "HISS": 1.31}, "phonon_energy_meV": {"HSE06": 24, "DD-r²SCAN": 24, "HISS": 24}, "Huang_Rhys_factor": {"HSE06": 43.0, "DD-r²SCAN": 46.0, "HISS": 49.0}}], "electron_capture": {"reaction": "Li_Zn–S_O(+2) + e⁻ → Li_Zn–S_O(+1)", "centre": "attractive", "energy_released_eV": {"HSE06": 2.48, "DD-r²SCAN": 2.84, "HISS": 2.92}, "Marcus's_barrier_eV": {"HSE06": 0.57, "DD-r²SCAN": 0.7, "HISS": 0.62}, "emitted_light_eV": {"HSE06": 1.33, "DD-r²SCAN": 1.61, "HISS": 1.6}, "its_width_at_0_K_eV": {"HSE06": 0.44, "DD-r²SCAN": 0.44, "HISS": 0.45}, "doubts_on_the_cross_section": "The coupling along the line is very weak, as it is where symmetry forbids it, so other vibrations, or a band just past the edge, may carry the capture. An attractive centre often captures much faster through its hydrogen-like states.", "direct_multiphonon_cross_section_at_300_K_cm²": {"HSE06": 6.9e-24, "DD-r²SCAN": "under 1e-24", "HISS": "under 1e-24"}, "in_HSE06": {"coupling_eV_per_u½Å": 0.0001, "coupling_taken_at": "Li_Zn–S_O(+2)", "Sommerfeld_factor_at_300_K": 18.0, "coefficient_at_300_K_cm³_per_s": 1.6e-16, "cross_section_cm²": {"150 K": "under 1e-24", "450 K": 7.2e-23}, "its_activation_energy_near_300_K_eV": 0.15}}, "hole_capture": {"reaction": "Li_Zn–S_O(+1) + h⁺ → Li_Zn–S_O(+2)", "centre": "repulsive", "energy_released_eV": {"HSE06": 0.06, "DD-r²SCAN": 0.51, "HISS": 0.54}, "barrier_rests_on_an_extended_curve_in": "DD-r²SCAN", "barrier_on_the_curves_eV": {"DD-r²SCAN": 0.07, "HISS": 0.09}, "Marcus's_barrier_eV": {"HSE06": 0.22, "DD-r²SCAN": 0.08, "HISS": 0.09}, "absorbed_light_that_frees_the_carrier_eV": {"HSE06": 1.21, "DD-r²SCAN": 1.74, "HISS": 1.86}, "direct_multiphonon_cross_section_at_300_K_cm²": {"HSE06": 1.9e-21, "DD-r²SCAN": 1.2e-18, "HISS": 5.8e-19}, "its_range_among_the_hybrids_in_decades": 2.8, "in_HSE06": {"coupling_eV_per_u½Å": 0.014, "coupling_taken_at": "Li_Zn–S_O(+2)", "Sommerfeld_factor_at_300_K": 0.0015, "coefficient_at_300_K_cm³_per_s": 1.7e-14, "cross_section_cm²": {"150 K": "under 1e-24", "450 K": 5.2e-20}, "its_activation_energy_near_300_K_eV": 0.25}}, "agreement_between_methods": {"the_level_lies": {"in the gap's lower half": "HSE06, DD-r²SCAN and HISS"}, "the_lower_barrier_on_the_curves_is": {"the hole's": "HSE06, DD-r²SCAN and HISS"}, "the_electron's_capture_is": {"inverted": "HSE06, DD-r²SCAN and HISS"}, "the_hole's_capture_is": {"not inverted": "HSE06, DD-r²SCAN and HISS"}, "range_of_λ_among_the_hybrids_as_percent_of_its_mean": 19}, "atoms_in_HSE06": {"orbital_that_takes_the_carrier": "By Löwdin's projections at x = 0.5 and one k-point, which can make like atoms differ, it has 51% on S1 (mostly p) and 17% on O1 (mostly p), and 3% on the half of the atoms that is furthest from the defect.", "bonds_and_near_distances_that_change_most_Å_from_+2_to_+1": ["Zn5–S1 2.783 → 2.420", "Zn4–S1 2.778 → 2.420", "O4–Li1 2.173 → 2.378", "Zn7–O1 2.356 → 2.179", "O1–Zn6 2.349 → 2.177", "O1–S1 1.582 → 1.696"], "columns": "atom | place at x = 0, in Å from the defect's middle | move to x = 1, in Å | moments at x = 0 and 1, in μB | Bader charges likewise", "nearest_atoms": ["Li1 | 0.00 -0.33 -1.11 | 0.00 0.02 0.18 | 0.01 0.00 | 0.88 0.89", "S1 | 0.00 0.37 1.24 | 0.00 -0.04 0.21 | 0.55 0.00 | 0.48 -0.08", "O1 | 0.00 1.30 -0.04 | 0.00 0.01 0.11 | 0.21 0.00 | -1.24 -1.21", "O2 | -1.69 -1.04 -0.88 | -0.01 -0.01 0.01 | 0.01 0.00 | -1.34 -1.35", "O3 | 1.69 -1.04 -0.88 | 0.01 -0.01 0.01 | 0.01 0.00 | -1.34 -1.35", "O4 | 0.00 -0.11 -3.27 | 0.00 0.00 -0.02 | 0.00 0.00 | -1.33 -1.32", "Zn1 | 0.00 2.17 2.69 | 0.00 0.03 0.05 | 0.01 0.00 | 1.23 1.23", "Zn2 | -1.74 -1.05 -2.83 | 0.02 0.01 0.02 | 0.00 0.00 | 1.30 1.30", "Zn3 | 1.74 -1.05 -2.83 | -0.02 0.01 0.02 | 0.00 0.00 | 1.30 1.30", "Zn4 | -1.92 -1.16 2.53 | 0.14 0.16 -0.14 | 0.03 0.00 | 1.26 1.25", "Zn5 | 1.93 -1.16 2.54 | -0.14 0.16 -0.14 | 0.03 0.00 | 1.26 1.25", "Zn6 | 1.78 2.84 0.01 | -0.12 -0.12 0.02 | 0.01 0.00 | 1.31 1.31", "Zn7 | -1.78 2.84 0.01 | 0.12 -0.12 0.02 | 0.01 0.00 | 1.31 1.31", "O5 | 3.25 -0.01 1.82 | 0.08 0.01 -0.01 | 0.04 0.00 | -1.28 -1.30"]}, "curves_in_HSE06": {"columns": "x | Q in u½Å | the cell's energy in eV above its own minimum, of Li_Zn–S_O(+2) | of Li_Zn–S_O(+1). Brackets mark a point that the curve leaves out, as one charge's electrons are changing their state there or before it, and a dash one that wasn't obtained.", "points": ["-1.77 | -7.33 | 2.626 | (5.676)", "-1.34 | -5.52 | 1.419 | (4.269)", "-0.90 | -3.71 | 0.615 | 3.016", "-0.45 | -1.87 | 0.152 | 1.877", "0.00 | 0.00 | 0.000 | 0.943", "0.25 | 1.03 | 0.043 | 0.551", "0.50 | 2.07 | 0.166 | 0.255", "0.75 | 3.10 | 0.352 | 0.067", "1.00 | 4.13 | (0.482) | 0.000", "1.37 | 5.64 | (0.692) | 0.163", "1.69 | 6.98 | – | 0.630", "2.00 | 8.27 | – | 1.433", "2.30 | 9.52 | – | 2.637"]}, "host_crystal": {"primitive_cell_Å": ["3.2354 0.0000 0.0000", "-1.6177 2.8020 0.0000", "0.0000 0.0000 5.2115"], "supercell_matrix": [[2, 4, -1], [1, -3, -1], [-4, -3, -1]], "nearest_image_Å": 12.4, "means_over_directions_in_r²SCAN": {"optical_permittivity": 4.36, "static_permittivity": 9.08, "mean_longitudinal_optical_phonon_meV": 70}, "masses_of_one_band_and_valley_in_HSE06": {"electron": {"density_of_states": 0.25, "harmonic_mean": 0.25}, "hole": {"density_of_states": 1.7, "harmonic_mean": 0.7}}}, "notes_on_the_results": {"notes_with_values_in_HSE06_unless_they_name_another_method": ["In Li_Zn–S_O(+2), Li has left its site.", "Li_Zn–S_O(+2) is never the lowest charge (a negative U), by at least 0.54 eV: +3 and +1 are equal at 0.60 eV from the valence band's edge.", "In r²SCAN a carrier spread over the cell on relaxing, so there are no values."]}, "run_times": ["HSE06 relaxation and search for lower electronic states in our DFT code, 3 runs (140 atoms): 21 to 30 s each on one H100.", "HSE06 in our DFT code: both charges' relaxations, the points of both curves, and the searches for lower electronic states (140 atoms): 195 s on one H100.", "HSE06 relaxation of the perfect supercell, and band edges in the primitive cell, in our DFT code (140 atoms): 13 s on one H200.", "HSE06 electron–phonon couplings with the band edges in our DFT code (140 atoms): 78 s on one H100.", "DD-r²SCAN in our DFT code: both charges' relaxations, the points of both curves, and the searches for lower electronic states (140 atoms): 225 s on one H100.", "DD-r²SCAN relaxation of the perfect supercell, and band edges in the primitive cell, in our DFT code (140 atoms): 17 s on one H200.", "HISS in our DFT code: both charges' relaxations, the points of both curves, and the searches for lower electronic states (140 atoms): 288 s on one H100.", "HISS relaxation of the perfect supercell, and band edges in the primitive cell, in our DFT code (140 atoms): 26 s on one H200.", "r²SCAN in our DFT code: both charges' relaxations, the points of both curves, and the searches for lower electronic states (140 atoms): 599 s on 32 vCPUs (AMD EPYC 9755).", "r²SCAN relaxation of the perfect supercell, and band edges in the primitive cell, in our DFT code (140 atoms): 12 s on 32 vCPUs (AMD EPYC)."]}